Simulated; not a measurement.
{"formula": "GdRu2", "space_group": "P6_3/mmc", "property": "relaxed structure and ground state", "method": {"name": "optB86b-vdW", "program": "VASP 6.6.1", "in_general": "The crystal is relaxed with density functional theory in VASP, a plane-wave PAW code, using optB86b-vdW, a nonlocal van der Waals functional, with spin. DFT starts from a learned potential's guess (PET-MAD or PET-OMat) where that lies near the starting structure, and from the starting structure too where the guess goes far. A few collinear magnetic orders are tried wherever a moment survives, and the relaxation keeps the starting symmetry unless such an order lowers it. All this is at 0 K, for perfectly ordered crystals, without zero-point energy, spin–orbit coupling or a Hubbard U. VASP gives the energies, forces and stresses, and our own optimiser moves the atoms and the cell, with the stress corrected for the finite cutoff."}, "values": {"volume_Å3_per_atom": 17.67, "density_g_per_cm3": 11.26, "formation_energy_eV_per_atom": -0.26, "band_gap_eV": 0.0, "magnetic_order": "ferromagnetic", "net_spin_moment_μB_per_formula_unit": 6.83, "largest_atomic_spin_moment_μB": 6.98}, "structure": {"cell": {"a": 5.234, "c": 8.939}, "sites": [["Gd", "4f", "1/3", "2/3", 0.0673], ["Ru", "2a", 0, 0, 0], ["Ru", "6h", 0.8299, 0.6598, 0.25]], "relaxed_in": "optB86b-vdW", "starting_structure": "a calculated one from the Open Quantum Materials Database", "before_relaxation": {"space_group": "P6_3/mmc", "cell": {"a": 5.271, "c": 8.945}, "sites": [["Gd", "4f", "1/3", "2/3", 0.0667], ["Ru", "2a", 0, 0, 0], ["Ru", "6h", 0.8298, 0.6596, 0.25]]}}, "notes_on_the_results": {"notes": ["Relaxed GdRu₂: space group P6_3/mmc, 12 atoms in the primitive cell, 17.67 Å³ per atom, 11.26 g/cm³", "Neighbours: Gd has 12 Ru (3 at 3.08, 6 at 3.09 and 3 at 3.20 Å) and 4 Gd (3 at 3.25 and 1 at 3.27 Å). Ru1 has 6 Ru at 2.72 Å and 6 Gd at 3.08 Å [icosahedron]. Ru2 has 6 Ru (2 at 2.56, 2 at 2.67 and 2 at 2.72 Å) and 6 Gd (4 at 3.09 and 2 at 3.20 Å) [icosahedron].", "Formation energy: −0.260 eV per atom, from hcp Gd (space group P6_3/mmc, antiferromagnetic in optB86b-vdW, unlike the real metal) and hcp Ru (space group P6_3/mmc).", "Magnetism: ferromagnetic, with a net moment of 6.83 μB per formula unit (μ₀M = 1.502 T). The moments within atomic spheres, whose radii are about 0.4 of each atom's shortest bond and so grow with it, are Gd 6.98, Ru1 −0.10, Ru2 −0.13 μB.", "This is the lowest state found from ten collinear starts. On the structure relaxed from parallel spins, rougher runs with fewer k-points give the states these energies in meV per Gd, by the share of Gd–Gd pairs that are opposed: parallel, 0; 3/4 at 3.26 Å and none at 5.24 Å, +5.0; half at 3.26 Å and none at 5.24 Å, +6.3; 3/4 at 3.26 Å and 2/3 at 5.24 Å, +7.7; all at 3.26 Å and none at 5.24 Å, +11.9. With each relaxed and with the full k-points, the best other state lies 6.4 meV per Gd higher. The list leaves out further states, from +8.1 up.", "Band gap (optB86b-vdW): none, so it is a metal. The density of states at the Fermi level, averaged over about 0.1 eV, is 1.11 per eV per atom. Its spin polarisation is 8%, in favour of the majority spin."]}, "run_times": {"this_calculation": ["VASP, optB86b-vdW single point, 9 runs (12 atoms, spin-polarised): from 3.6 min (144 k-points, light settings) to 17 min (320 k-points) on 16 vCPUs, summing to 70 min.", "VASP, optB86b-vdW single point, 5 runs (spin-polarised, light settings): from 10 min (24 atoms, 72 k-points) to 82 min (48 atoms, 48 k-points) on 32 vCPUs, summing to 2.1 h.", "The learned potential PET-OMat, finite-difference Hessian to precondition DFT's relaxation, 3 runs (12 atoms): 9 to 18 s each on 4 vCPUs (AMD EPYC), summing to 37 s.", "VASP, optB86b-vdW relaxation, 3 runs (12 atoms, spin-polarised): from 22 min (320 k-points, 3 steps) to 33 min (320 k-points, 4 steps) on 16 vCPUs, summing to 79 min.", "VASP, optB86b-vdW single point with band energies (12 atoms, 320 k-points, bands at 64 k-points, spin-polarised): 28 min on 16 vCPUs (Intel Xeon).", "Together these used 116 vCPU-hours."]}}